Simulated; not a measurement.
{"formula": "Bi2Sn2O7", "space_group": "Fd-3m", "property": "core-level shift in X-ray photoemission", "of": {"line": "Sn 3d", "reference": "white tin, in space group 141"}, "method": {"name": "r²SCAN without spin–orbit coupling, with a core electron taken out of one atom in a supercell of 88 atoms, and the valence electrons relaxed (ΔSCF). Our own script subtracts the reference crystal's result", "program": "VASP 6.6.1, with our DFT code and pydefect 0.10.1 for a charged supercell's images", "known_error": "In our tests on 16 lines of oxides with a gap, 11 shifts were 0.4 to 1.5 eV above the measured ones, by 1.1 on average, and the others, which were Ti's and those of the narrow-gap Bi₂O₂Se, were up to 0.8 below them."}, "notes": ["The hole leaves the supercell charged. The screening part includes a correction of +0.36 eV for its periodic images, with the electrons' permittivity of 5.4 that our DFT code gives in r²SCAN.", "Counted from the valence band's top, as the known error's measurements of such crystals are too, a shift tells as much of that top as of the atom's charge. Counted from the Fermi level, as most spectra are, the line would lie higher by up to that top's real distance from the conduction band. The top is r²SCAN's, whose error differs between kinds of state, so a small shift between two crystals with unlike tops may be the functional's.", "A positive shift is a higher binding energy than the reference's. The initial-state part is from the level's depth in the ground state, and the screening part is positive where the hole is screened less well than in the reference. Satellites, vibrations and surfaces are left out.", "The level's depth is from the crystal's own cell, and the screening part from two runs of the supercell with the same settings, with the hole and without. There the hole's atom is a species of its own, and the others may have softer PAW files.", "The reference was calculated at its measured structure.", "The remaining notes are on the crystal's structure and ground state.", "A real form can lie above another if it is made at high pressure or temperature. DFT can also misrank two forms, as r²SCAN puts rutile above anatase, and hcp Co above bcc.", "With spin–orbit coupling a gap in r²SCAN is usually too narrow, so it needn't be nearer the real one than the gap without."], "caution": "The crystal's structure or ground state is in some doubt; see the notes after the results.", "values": {"binding_energy_from_the_valence_band_top_eV": 484.27, "binding_energy_shift_eV": -0.63, "initial_state_part_eV": -2.23, "screening_part_eV": 1.6, "counted_from": "the valence band's top", "reference_counted_from": "the Fermi level"}, "structure": {"origin_choice": 2, "cell": {"a": 10.625}, "sites": [["Bi", "16c", 0, 0, 0], ["Sn", "16d", 0.5, 0.5, 0.5], ["O", "8a", 0.125, 0.125, 0.125], ["O", "48f", 0.4191, 0.125, 0.125]], "relaxed_in": "r²SCAN", "starting_structure": "a calculated one from the Materials Project"}, "ground_state": {"method": "r²SCAN", "program": "our DFT code", "energy_above_hull_meV_per_atom": 22, "magnetic_order": "none"}, "notes_on_the_results": {"notes": ["The remaining notes are on the crystal's structure and ground state.", "The crystal lies 22 meV per atom above another structure of this formula, one from OQMD in space group Cc.", "Without spin–orbit coupling, a wide gap in r²SCAN of an oxide of Bi is typically within about 10% of the measured edge of absorption."]}, "run_times": {"this_property": ["Our DFT code, r²SCAN DFPT permittivity and Born charges with their ground state (22 atoms, 3×3×3 k-mesh, 4×4×4 k-mesh for the field's response in a reduced basis): 83 s on 16 vCPUs (AMD EPYC).", "pydefect, image-charge correction: 2 s on 4 vCPUs (AMD EPYC).", "Its runs, timed or not, include those on its reference."]}}